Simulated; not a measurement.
{"formula": "Sr2Cu3AgP4", "space_group": "P-4m2", "property": "electric field gradients and quadrupole couplings", "method": {"name": "r²SCAN", "program": "dft", "known_error": "In our tests on 74 crystals, 83 quadrupole couplings of various elements lay typically 10% from the measured ones, and within 25% four times in five, though small ones can be far off."}, "notes": ["The gradients are for atoms at rest. Vzz is the tensor's principal value of largest size. A coupling is the size of eQVzz/h, for the isotope's tabulated quadrupole moment Q (Stone, IAEA, INDC(NDS)-0833, 2021). A site's number counts its element's sites in the structure's order."], "caution": "Some of these results are doubtful; see the notes after them.", "structure": {"cell": {"a": 4.226, "c": 9.875}, "sites": [["Sr", "2g", 0, 0.5, 0.2555], ["Cu", "1a", 0, 0, 0], ["Cu", "2g", 0, 0.5, 0.6148], ["Ag", "1b", 0.5, 0.5, 0], ["P", "1c", 0.5, 0.5, 0.5], ["P", "1d", 0, 0, 0.5], ["P", "2g", 0, 0.5, 0.8559]], "relaxed_in": "r²SCAN", "starting_structure": "a calculated one from the Alexandria database"}, "values": {"sites": {"Sr": {"Vzz_1e21_V_per_m2": 1.43, "asymmetry": 0.02, "isotope": "87Sr", "quadrupole_coupling_size_MHz": 10.5, "highest_NQR_line_MHz": 1.76}, "Cu1": {"Vzz_1e21_V_per_m2": 0.81, "asymmetry": 0.0, "Vzz_axis": "along c", "isotope": "63Cu", "quadrupole_coupling_size_MHz": 4.3, "highest_NQR_line_MHz": 2.15}, "Cu2": {"Vzz_1e21_V_per_m2": -2.51, "asymmetry": 0.04, "Vzz_axis": "along c (towards a neighbouring P)", "isotope": "63Cu", "quadrupole_coupling_size_MHz": 13.4, "highest_NQR_line_MHz": 6.68}, "Ag": {"Vzz_1e21_V_per_m2": 0.67, "asymmetry": 0.0}, "P1": {"Vzz_1e21_V_per_m2": -8.83, "asymmetry": 0.0}, "P2": {"Vzz_1e21_V_per_m2": -8.79, "asymmetry": 0.0}, "P3": {"Vzz_1e21_V_per_m2": 0.71, "asymmetry": 0.03}}}, "ground_state": {"method": "r²SCAN", "program": "dft", "energy_above_hull_meV_per_atom": 81, "magnetic_order": "none"}, "notes_on_the_results": {"notes": ["At Cu2, a coarser mesh of k-points changes the gradient by 6%.", "By Löwdin's projections, Cu1's d orbitals hold 9.75 electrons, and dxy + dx²−y² − (dxz + dyz)/2 − dz² is +0.03, with z along the axis of Vzz; Cu2's d orbitals hold 9.65 electrons, and dxy + dx²−y² − (dxz + dyz)/2 − dz² is −0.03, with z along the axis of Vzz. These counts move charge from anions to cations, so they compare only between sites with like neighbours, and to about 0.03 electron. A positive imbalance makes Vzz more positive, but uneven p orbitals, which aren't counted, often outweigh it.", "At Sr, Ag, P1, P2 and P3, a coarser mesh of k-points may change the gradient by up to a quarter, or by 0.04 × 10²¹ V/m² where it is small."]}, "run_times": {"this_property": ["r²SCAN single point with electric field gradients (10 atoms, 2,250 k-points): 28 s on 16 vCPUs (AMD EPYC).", "r²SCAN single point with electric field gradients (10 atoms, 1,024 k-points): 47 s on 4 vCPUs (AMD EPYC).", "r²SCAN single point (10 atoms, 486 k-points): 44 s on 4 vCPUs (AMD EPYC).", "Together these used 14 vCPU-minutes."]}}